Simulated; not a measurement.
{"reaction": "TiCl3(Me-amd) → TiCl3 + Me-amd", "what": "Loss of Me-amd from trichloro(N,N'-dimethylacetamidinato)titanium as a radical, in the gas", "ligands": {"Me-amd": "N,N'-dimethylacetamidinato"}, "about": "Each species is calculated as one uncharged molecule in vacuum, in its lowest form found, whatever its form in a real solid, liquid or vapour. Molecules are chosen to fill series, and some have never been made.", "series": ["Loss of Me-amd from MCl3(Me-amd) as a radical, in the gas", "Loss of X from TiCl3X as a radical, in the gas"], "method": {"program": "The DFT code, in Gaussian basis sets, with all electrons and scalar relativity (X2C).", "structures": "Shapes, conformers and spins were searched with the learned potential OrbMol-v2. The lowest few of each spin were then relaxed in PBE0-D3(BJ), which also gave the harmonic vibrations. That used x2c-TZVPPall on C and H, and the energies' basis on other atoms.", "energies": "Single points on those structures, each with a search for lower electronic states, in x2c-TZVPPall (quadruple zeta from K on) with added diffuse functions, and with no counterpoise correction. Open shells are unrestricted, and so is a singlet where that lowers it. Each species has the spin that is lowest in ωB97M-V, which is the main method. ωB97M(2) is a double hybrid. Its second-order term can fail badly for a partly filled d shell, above all in the first row.", "CCSD(T)": "On restricted Hartree–Fock orbitals, in x2c-TZVPPall, plus MP2's change on going to x2c-QZVPPall with added diffuse functions. Hf to Hg instead have cc-pwCVTZ-PP and cc-pwCVQZ-PP, with core potentials. The valence is correlated, with any shells just under it, and the rest is frozen. It isn't extrapolated to a complete basis. Where CCSD(T)'s reference wasn't Hartree–Fock's lowest determinant, both runs of MP2 kept that reference, by maximum overlap. ", "thermal_terms": "An ideal gas at 1 bar, of rigid rotors with PBE0-D3(BJ)'s unscaled harmonic vibrations. The entropy of modes under about 100 cm⁻¹ is damped by Grimme's formula. Only one conformer counts, so entropies and free energies of floppy molecules are rough. All the methods share these terms, and the spin–orbit shift.", "charges_and_bond_orders": "Intrinsic charges and spin populations come from the DFT code's own form of intrinsic atomic orbitals, and bond orders are Wiberg–Mayer indices in similar orbitals.", "spin_orbit_coupling": "Only degenerate radicals' first-order lowering is counted, from their PBE0 orbitals, or for a free atom from the DFT code's built-in PBE atom."}, "check_against_measurements": "This reaction counts as unchecked, as the check had too few cases like it. On 30 measured transition metals' bond enthalpies (nearly all to F, Cl or methyl, and none of them to Zr or Hf), ωB97M-V is off by a mean of 18 kJ/mol (4.8%), and passes the marks that were set beforehand.", "check_of_the_search": "Of 139 random reactions that were searched again, with 2.5 times the effort and other random starts, 0 of 263 species and 2 of 32 saddles came out over 4 kJ/mol lower. The largest fall in a barrier was 41 kJ/mol (13%). The reaction enthalpies moved by a mean of 0.1 kJ/mol (0.04%). That leaves out 1 whose repeat hadn't ended.", "doubts": ["Some of these results are doubtful; see the notes after them."], "products_less_reactants": {"enthalpy_at_298_K_kJ_per_mol": {"ωB97M-V": 322.0, "PBE0-D3(BJ)": 332.1, "r²SCAN-D4": 348.9, "ωB97M(2)": 357.2, "CCSD(T)": 362.3}, "agreement": "The 5 values agree on its sign. They span 40 kJ/mol, or 13% of ωB97M-V's.", "its_parts_kJ_per_mol": {"ωB97M-V electronic energy": 334.6, "spin–orbit shift": 0.0, "PBE0-D3(BJ) zero-point energy": -12.2, "heating to 298 K": -0.4}, "PBE0-D3(BJ)_entropy_at_298_K_J_per_mol_K": 174, "ωB97M-V_Gibbs_energy_at_1_bar_kJ_per_mol": {"298 K": 270, "500 K": 233, "700 K": 196}, "D3(BJ)_dispersion's_part_of_PBE0's_value_kJ_per_mol": 23.9}, "the_broken_bond_in_PBE0-D3(BJ)": {"ligand": "Me-amd", "binds": "by 2 of its 2 possible donor atoms", "distances_Å": {"Ti–N": [2.014, 2.07]}, "sum_of_those_bonds'_orders": 1.18, "ligand's_intrinsic_charge_e": -0.15, "ligand's_Bader_charge_e": -0.4, "electronic_energy_to_part_the_unrelaxed_fragments_kJ_per_mol": 432, "their_relaxation_afterwards_kJ_per_mol": {"the rest": -51, "the ligand": -36}}, "ceilings_on_the_rate": {"method": "A rough ceiling, as no path was searched: the equilibrium constant, times the rate at which the two products would rejoin if every collision of hard spheres 5 Å across did so, and at most kT/h. A barrier to rejoining, a change of spin or the need to line up makes the real rate lower, perhaps by powers of ten. It's the forward rate alone, in the high-pressure limit, so a small molecule at a reactor's pressure can be far slower, and a surface far faster. The rates aren't checked against measurements, and an error of 10 kJ/mol changes one 8-fold at 300 °C. The methods share their entropies, whose error can be tenfold too, and isn't in the spread.", "200 °C": {"log10_of_the_rate_per_s": {"ωB97M-V": -16.5, "PBE0-D3(BJ)": -17.7, "r²SCAN-D4": -19.5, "ωB97M(2)": -20.4, "CCSD(T)": -21.0}, "spread_across_methods_in_powers_of_ten": 4.5, "in_ωB97M-V": {"set_by": "the products' parting", "ΔH_kJ_per_mol": 320, "log10_of_the_prefactor_of_exp(−ΔH/RT)_per_s": 18.8}}, "300 °C": {"log10_of_the_rate_per_s": {"ωB97M-V": -10.3, "PBE0-D3(BJ)": -11.2, "r²SCAN-D4": -12.8, "ωB97M(2)": -13.5, "CCSD(T)": -14.0}, "spread_across_methods_in_powers_of_ten": 3.7, "in_ωB97M-V": {"set_by": "the products' parting", "ΔH_kJ_per_mol": 319, "log10_of_the_prefactor_of_exp(−ΔH/RT)_per_s": 18.7}}, "400 °C": {"log10_of_the_rate_per_s": {"ωB97M-V": -6.0, "PBE0-D3(BJ)": -6.7, "r²SCAN-D4": -8.0, "ωB97M(2)": -8.7, "CCSD(T)": -9.1}, "spread_across_methods_in_powers_of_ten": 3.1, "in_ωB97M-V": {"set_by": "the products' parting", "ΔH_kJ_per_mol": 318, "log10_of_the_prefactor_of_exp(−ΔH/RT)_per_s": 18.7}}}, "species": [{"species": "TiCl3(Me-amd)", "name": "trichloro(N,N'-dimethylacetamidinato)titanium", "formula": "C4H9Cl3N2Ti", "spin": "singlet", "starts_relaxed": {"by the learned potential": 24, "by DFT, until clearly higher": 4}, "in_PBE0-D3(BJ)": {"bonds_to_the_centre": [{"ligand": "Cl", "count": 1, "distances_Å": {"Ti–Cl": 2.191}, "bond_order": 1.02, "relaxed_force_constant_N_per_m": 203, "ligand's_intrinsic_charge_e": -0.34}, {"ligand": "Cl", "count": 1, "distances_Å": {"Ti–Cl": 2.236}, "bond_order": 0.9, "relaxed_force_constant_N_per_m": 195, "ligand's_intrinsic_charge_e": -0.4}, {"ligand": "Cl", "count": 1, "distances_Å": {"Ti–Cl": 2.213}, "bond_order": 0.96, "relaxed_force_constant_N_per_m": 185, "ligand's_intrinsic_charge_e": -0.38}, {"ligand": "Me-amd", "count": 1, "binds": "by 2 of its 2 possible donor atoms", "distances_Å": {"Ti–N": [2.014, 2.07]}, "sum_of_those_bonds'_orders": 1.18, "ligand's_intrinsic_charge_e": -0.15}], "angles_degrees": {"Cl–Ti–Cl": [100, 103, 113], "Cl–Ti–N": [88, 91, 97, 118, 124, 151], "N–Ti–N": [64]}, "centre's_charge_e": {"intrinsic": 1.27, "Bader": 2.14}, "dipole_moment_D": 6.85, "highest_filled_level_eV": -7.05, "orbital_gap_eV": 4.29, "zero_point_energy_kJ_per_mol": 356.2, "entropy_at_298_K_J_per_mol_K": 521, "strongest_harmonic_infrared_bands_[cm⁻¹,km/mol]": [[422, 138], [448, 124], [481, 153], [1545, 173], [1614, 187]], "atoms_Å": "Ti 0.000 0.000 0.000; Cl -2.179 -0.211 0.085; Cl 0.593 -0.100 2.154; Cl 0.667 2.055 -0.479; C 0.114 0.056 -3.263; N 0.240 -0.566 -1.977; C 1.164 -1.433 -1.632; C 2.177 -2.058 -2.525; N 1.108 -1.651 -0.318; C 2.027 -2.504 0.384; H -0.889 0.468 -3.358; H 0.825 0.879 -3.386; H 0.259 -0.661 -4.075; H 2.171 -3.141 -2.393; H 3.172 -1.704 -2.247; H 2.000 -1.820 -3.570; H 3.066 -2.173 0.283; H 1.956 -3.535 0.024; H 1.775 -2.494 1.441"}}, {"species": "TiCl3", "name": "titanium trichloride", "formula": "Cl3Ti", "spin": "doublet", "⟨S²⟩_in_ωB97M-V": 0.753, "starts_relaxed": {"by the learned potential": 16, "by DFT, until clearly higher": 5}, "in_PBE0-D3(BJ)": {"bonds_to_the_centre": [{"ligand": "Cl", "count": 3, "distances_Å": {"Ti–Cl": 2.19}, "bond_order": 0.99, "relaxed_force_constant_N_per_m": 248, "ligand's_intrinsic_charge_e": -0.4}], "angles_degrees": {"Cl–Ti–Cl": [120]}, "centre's_charge_e": {"intrinsic": 1.18, "Bader": 1.81}, "centre's_intrinsic_spin_population": 1.08, "dipole_moment_D": 0.0, "highest_filled_level_eV": -7.67, "orbital_gap_eV": 4.49, "zero_point_energy_kJ_per_mol": 9.9, "entropy_at_298_K_J_per_mol_K": 333, "strongest_harmonic_infrared_bands_[cm⁻¹,km/mol]": [[503, 340]], "atoms_Å": "Ti 0.000 0.000 0.000; Cl 0.498 -2.129 0.122; Cl -1.982 0.623 -0.694; Cl 1.484 1.506 0.572"}}, {"species": "Me-amd", "name": "the neutral radical of the N,N'-dimethylacetamidinato ligand", "formula": "C4H9N2", "smiles": "C[N]C(C)=NC", "spin": "doublet", "⟨S²⟩_in_ωB97M-V": 0.786}], "notes_on_the_results": {"doubts": ["ωB97M-V's reaction energy is 40 kJ/mol below CCSD(T)'s 375 (both electronic), so the main value is unsure.", "The DFT code warned of Me-amd in CCSD(T) (reference not lowest), so that method's value is less sure."]}, "run_times": ["search over shapes, conformers and spins, with the learned potential OrbMol-v2, 3 runs (4 to 19 atoms): 17 to 120 s each on 4 vCPUs (AMD EPYC).", "PBE0-D3(BJ) relaxations and vibrations, in the DFT code (19 atoms): 859 s on 8 vCPUs (AMD EPYC).", "single points in four functionals, with PBE0's charges and bond orders, in the DFT code (19 atoms): 235 s on 8 vCPUs (AMD EPYC).", "PBE0-D3(BJ) relaxations and vibrations, in the DFT code, 2 runs (4 to 15 atoms): 69 to 280 s each on 4 vCPUs (AMD EPYC).", "single points in four functionals, with PBE0's charges and bond orders, in the DFT code, 2 runs (4 to 15 atoms): 59 to 68 s each on 4 vCPUs (AMD EPYC).", "CCSD(T) in a triple-zeta basis, and MP2 in a quadruple-zeta one, in the DFT code (19 atoms): 29 s on one H200.", "CCSD(T) in a triple-zeta basis, and MP2 in a quadruple-zeta one, in the DFT code (4 atoms): 104 s on 8 vCPUs (AMD EPYC).", "CCSD(T) in a triple-zeta basis, and MP2 in a quadruple-zeta one, in the DFT code, 2 runs (15 atoms): 464 to 522 s each on 16 vCPUs (AMD EPYC).", "PBE0-D3(BJ) single points of the two unrelaxed fragments, in the DFT code (4 atoms): 11 s on 8 vCPUs (AMD EPYC)."]}